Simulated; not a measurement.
{"formula": "TiSn2O6", "space_group": "P4_2/mnm", "property": "electronic permittivity and Born charges", "method": {"name": "HSE06 perturbation theory, with the ions held, on the structure from r²SCAN", "program": "dft", "known_error": "In our tests of HSE06 on 19 crystals without moments, the electronic permittivity was typically 2% from the measured one, and at worst 35% too low."}, "notes": ["The indices and the reflectance, at normal incidence, hold well below the gap and above the vibrations, and the polarisability is by Clausius and Mossotti's relation. A single permittivity is a mean over directions, and the single index and the reflectance follow from the mean electronic permittivity. The principal indices are listed lowest first, and the birefringence is their spread.", "Tensors have x along a and y in the plane of a and b, and a Born tensor is that of the atom at its site's listed position, with a row for each direction of the field. An element's sites are numbered in the structure's order.", "The structure's stability wasn't tested in HSE06.", "The values leave out spin–orbit coupling.", "The remaining notes are on the crystal's structure and ground state.", "The gap in r²SCAN is typically 20 to 30% too narrow, by our tests."], "structure": {"cell": {"a": 4.704, "c": 9.383}, "sites": [["Ti", "2a", 0, 0, 0], ["Sn", "4e", 0, 0, 0.3338], ["O", "4f", 0.2971, 0.2971, 0], ["O", "8j", 0.3089, 0.3089, 0.3395]], "relaxed_in": "r²SCAN", "starting_structure": "a calculated one from the Open Quantum Materials Database"}, "values": {"electronic_permittivity": 4.5, "refractive_index": 2.12, "principal_refractive_indices": [2.078, 2.078, 2.203], "birefringence": 0.125, "reflectance_below_the_gap": 0.129, "electronic_polarisability_Å3_per_formula_unit": 13.3, "electronic_permittivity_tensor": [[4.32, 0, 0], [0, 4.32, 0], [0, 0, 4.85]], "born_charges_e": [{"site": "Ti", "mean": 5.91, "tensor": [[5.59, 0.69, 0], [0.69, 5.59, 0], [0, 0, 6.55]]}, {"site": "Sn", "mean": 4.53, "tensor": [[4.4, 0.47, 0], [0.47, 4.4, 0], [0, 0, 4.8]]}, {"site": "O1", "mean": -2.51, "tensor": [[-2.71, -1.36, 0], [-1.36, -2.71, 0], [0, 0, -2.09]]}, {"site": "O2", "mean": -2.49, "tensor": [[-2.24, -0.87, -0.44], [-0.87, -2.24, -0.44], [-0.46, -0.46, -2.99]]}]}, "ground_state": {"method": "r²SCAN", "program": "dft", "energy_above_hull_meV_per_atom": 33, "magnetic_order": "none"}, "run_times": {"this_property": ["HSE06 single point (18 atoms, 32 k-points): 18 s on 16 vCPUs (AMD EPYC).", "HSE06 DFPT permittivity and Born charges with their ground state (18 atoms, 32 k-points): 3.2 min on 16 vCPUs (AMD EPYC).", "Together these used 56 vCPU-minutes."]}}